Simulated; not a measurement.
{"formula": "MgPd3B", "space_group": "Cc", "property": "electric field gradients and quadrupole couplings", "method": {"name": "r²SCAN", "program": "our DFT code", "known_error": "In our tests on 74 crystals, 83 quadrupole couplings of various elements lay typically 10% from the measured ones, and within 25% four times in five, though small ones can be far off."}, "notes": ["The gradients are for atoms at rest. Vzz is the tensor's principal value of largest size. A coupling is the size of eQVzz/h, for the isotope's tabulated quadrupole moment Q (Stone, IAEA, INDC(NDS)-0833, 2021). A site's number counts its element's sites in the structure's order."], "caution": "Some of these results are doubtful; see the notes after them.", "values": {"sites": {"Mg": {"Vzz_1e21_V_per_m2": -0.97, "asymmetry": 0.05, "isotope": "25Mg", "quadrupole_coupling_size_MHz": 4.66, "highest_NQR_line_MHz": 1.4}, "Pd1": {"Vzz_1e21_V_per_m2": -6.44, "asymmetry": 0.52, "isotope": "105Pd", "quadrupole_coupling_size_MHz": 103, "highest_NQR_line_MHz": 29.4}, "Pd2": {"Vzz_1e21_V_per_m2": 6.27, "asymmetry": 0.13, "isotope": "105Pd", "quadrupole_coupling_size_MHz": 100, "highest_NQR_line_MHz": 29.9}, "Pd3": {"Vzz_1e21_V_per_m2": 5.8, "asymmetry": 0.3, "isotope": "105Pd", "quadrupole_coupling_size_MHz": 92.5, "highest_NQR_line_MHz": 27.3}, "B": {"Vzz_1e21_V_per_m2": 0.61, "asymmetry": 0.38, "Vzz_axis": "at 80° to its shortest bond (to Pd)", "isotope": "11B", "quadrupole_coupling_size_MHz": 0.598, "highest_NQR_line_MHz": 0.306}}}, "structure": {"cell": {"a": 9.617, "b": 5.708, "c": 5.578, "beta": 114.46}, "sites": [["Mg", "4a", 0, 0.2007, 0], ["Pd", "4a", 0.0223, 0.2999, 0.5269], ["Pd", "4a", 0.2444, 0.0561, 0.4054], ["Pd", "4a", 0.2627, 0.4271, 0.048], ["B", "4a", 0.2956, 0.2535, 0.7445]], "relaxed_in": "r²SCAN", "starting_structure": "a calculated one from the Open Quantum Materials Database"}, "ground_state": {"method": "r²SCAN", "program": "our DFT code", "energy_above_hull_meV_per_atom": 51, "magnetic_order": "none"}, "notes_on_the_results": {"notes": ["By Löwdin's projections, B's p orbital along the axis of Vzz holds 0.83 electrons, and the two across it 0.89 each on average. These counts move charge from anions to cations, so they compare only between sites with like neighbours, and to about 0.03 electron. In our tests an imbalance of under 0.2 electron followed the gradient poorly.", "The gradient at Pd1, Pd2 and Pd3 is what is left of large parts that cancel. In our repeats of gradients over 0.3 × 10²¹ V/m² that passed our other checks, our DFT code's and VASP's sizes differed by over a quarter at 3 of 36 sites of Pd and 12 of 55 of Pt.", "At Mg, Pd1, Pd2 and Pd3, a coarser mesh of k-points may change the gradient by up to a quarter, or by 0.04 × 10²¹ V/m² where it is small."]}, "run_times": {"this_property": ["Our DFT code, r²SCAN single point with electric field gradients, 2 runs (10 atoms): 33 s (1,440 k-points) and 63 s (2,925 k-points) on 16 vCPUs (AMD EPYC).", "Our DFT code, r²SCAN single point (10 atoms, 675 k-points): 28 s on 16 vCPUs (AMD EPYC).", "Together these used 33 vCPU-minutes."]}}